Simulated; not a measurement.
{"material": "amorphous Ta₀.₆Dy₀.₄O₂.₁ on 4H-SiC", "family": "amorphous insulators on GaN and silicon carbide", "design": {"channel": "4H-SiC", "host": "Ta", "guest": "Dy", "share": 0.4, "nitrogen": 0}, "what": "one periodic stack of amorphous Ta₀.₆Dy₀.₄O₂.₁ and 4H-SiC(0001), with two interfaces", "formula": "Dy12Ta18C120H24O75Si120", "method": "Quenched from the melt with the learned potential PET-MAD, and partly relaxed in r²SCAN (our DFT code) with the channel's inner planes held. The barriers use this stack's line-up, HSE06 edges for the channel, and dielectric-dependent PBE0 edges for the vibrating glass. The channel is two mirrored halves, whose backs are capped with hydrogen and face each other across a gap.", "check_against_measurements": {"summary": "Barriers for holes were compared with 18 photoemission values from three groups, mostly of simple oxides on GaN. A change of insulator within one group's values was 0.63 eV off, against 1.03 eV for predicting no change, but among the metal oxides alone it was hardly better than predicting no change. Barriers for electrons failed the same check (1.6 eV off, no better than no change), and oxynitrides, the interface's own dipole and the other properties are unchecked.", "properties": {"barrier for holes": {"bar": "missed, with an error in a change of 0.63 eV, where 0.5 was allowed and predicting no change gives 1.03", "least_change_taken_as_resolved": "0.65 eV"}}, "failed": {"barrier for electrons": "an error in a change of 1.63 eV, against a bar of 0.50 and 1.60 for predicting no change"}}, "known_limit": "Against 12 measured cases on GaN and SiC, ten of this method's conduction edges were within about 0.8 eV, as often high as low. MgO's was about 3 eV too low, and that of an oxide of Al and Ti 1.5 eV too high. So a change in the barrier for electrons between insulators was no better than predicting none. Where our DFT code holds a lanthanide's 4f shell in the core, it uses pslibrary's PAW files with an added f projector. That projector was set by agreement with VASP, so a repeat in VASP isn't wholly independent.", "caveats": ["The learned potential treated Dy as Y. DFT has Dy with its 4f shell in the core, so the edges leave out any 4f levels.", "By our own rule, a cell is partly crystallised if its cations' strongest Bragg peak is over half a perfect crystal's. Glassy ones have 0.15 to 0.4 of it, and some lie between.", "The hybrid's gaps of these glasses can miss those of real films by about 2 eV either way. Silica's is 9.9 eV against a measured 8.9 (Afanas'ev and Stesmans, 2000), and MgO's barriers on GaN are 2.3 eV for holes and 0.1 for electrons, against a measured 1.2 and 2.8 (Supardan and colleagues, 2019)."], "quench_ps": 13.8, "partly_crystallised": false, "strongest_bragg_peak_of_the_cations": 0.232, "barriers_ev": {"electrons": 0.06, "holes": 2.759}, "r2scan_gap_at_one_k_point_ev": 1.755, "largest_force_left_ev_angstrom": 0.056, "structure_from_learned_potential": {"lattice_angstrom": [[9.228, 5.328, 0.0], [-9.228, 5.328, 0.0], [0.0, 0.0, 44.461]], "sites_fractional": [["Si", 0.9973, 0.4997, 0.6162], ["Si", 0.1706, 0.8447, 0.6166], ["Si", 0.9983, 0.001, 0.6167], ["Si", 0.1649, 0.3321, 0.6186], ["Si", 0.3277, 0.6701, 0.6182], ["Si", 0.3343, 0.1728, 0.616], ["Si", 0.5009, 0.5064, 0.6188], ["Si", 0.6669, 0.8358, 0.6169], ["Si", 0.5022, 0.003, 0.6167], ["Si", 0.6677, 0.3409, 0.6168], ["Si", 0.8444, 0.6739, 0.6164], ["Si", 0.829, 0.165, 0.6157], ["C", 0.1637, 0.6705, 0.603], ["C", 0.3383, 0.0068, 0.6024], ["C", 0.1662, 0.169, 0.6025], ["C", 0.3319, 0.5028, 0.6045], ["C", 0.4982, 0.8341, 0.6031], ["C", 0.5008, 0.3401, 0.6029], ["C", 0.6703, 0.6697, 0.6038], ["C", 0.8317, 0.0007, 0.602], ["C", 0.6657, 0.1713, 0.6025], ["C", 0.8341, 0.5024, 0.6019], ["C", 0.0039, 0.8396, 0.6014], ["C", 0.9994, 0.3332, 0.6031], ["Si", 0.166, 0.6673, 0.5602], ["Si", 0.3342, 0.0011, 0.5599], ["Si", 0.1665, 0.1672, 0.5601], ["Si", 0.333, 0.5002, 0.5609], ["Si", 0.4994, 0.8332, 0.5602], ["Si", 0.5001, 0.3349, 0.5602], ["Si", 0.6672, 0.667, 0.5605], ["Si", 0.833, 0.9998, 0.5598], ["Si", 0.6662, 0.1675, 0.5599], ["Si", 0.8334, 0.5003, 0.5597], ["Si", 0.0007, 0.8344, 0.5596], ["Si", 0.0002, 0.3332, 0.5602], ["C", 0.1667, 0.5, 0.5457], ["C", 0.3333, 0.8333, 0.5457], ["C", 0.1667, 1.0, 0.5457], ["C", 0.3333, 0.3333, 0.5457], ["C", 0.5, 0.6667, 0.5457], ["C", 0.5, 0.1667, 0.5457], ["C", 0.6667, 0.5, 0.5457], ["C", 0.8333, 0.8333, 0.5457], ["C", 0.6667, 1.0, 0.5457], ["C", 0.8333, 0.3333, 0.5457], ["C", 0.0, 0.6667, 0.5457], ["C", 0.0, 0.1667, 0.5457], ["Si", 0.1667, 0.5, 0.5031], ["Si", 0.3333, 0.8333, 0.5031], ["Si", 0.1667, 1.0, 0.5031], ["Si", 0.3333, 0.3333, 0.5031], ["Si", 0.5, 0.6667, 0.5031], ["Si", 0.5, 0.1667, 0.5031], ["Si", 0.6667, 0.5, 0.5031], ["Si", 0.8333, 0.8333, 0.5031], ["Si", 0.6667, 1.0, 0.5031], ["Si", 0.8333, 0.3333, 0.5031], ["Si", 0.0, 0.6667, 0.5031], ["Si", 0.0, 0.1667, 0.5031], ["C", 0.1667, 0.6667, 0.4889], ["C", 0.3333, 0.0, 0.4889], ["C", 0.1667, 0.1667, 0.4889], ["C", 0.3333, 0.5, 0.4889], ["C", 0.5, 0.8333, 0.4889], ["C", 0.5, 0.3333, 0.4889], ["C", 0.6667, 0.6667, 0.4889], ["C", 0.8333, 0.0, 0.4889], ["C", 0.6667, 0.1667, 0.4889], ["C", 0.8333, 0.5, 0.4889], ["C", 0.0, 0.8333, 0.4889], ["C", 0.0, 0.3333, 0.4889], ["Si", 0.1667, 0.6667, 0.4465], ["Si", 0.3333, 0.0, 0.4465], ["Si", 0.1667, 0.1667, 0.4465], ["Si", 0.3333, 0.5, 0.4465], ["Si", 0.5, 0.8333, 0.4465], ["Si", 0.5, 0.3333, 0.4465], ["Si", 0.6667, 0.6667, 0.4465], ["Si", 0.8333, 0.0, 0.4465], ["Si", 0.6667, 0.1667, 0.4465], ["Si", 0.8333, 0.5, 0.4465], ["Si", 0.0, 0.8333, 0.4465], ["Si", 0.0, 0.3333, 0.4465], ["C", 1.0, 0.5, 0.4324], ["C", 0.1667, 0.8333, 0.4324], ["C", 0.0, 0.0, 0.4324], ["C", 0.1667, 0.3333, 0.4324], ["C", 0.3333, 0.6667, 0.4324], ["C", 0.3333, 0.1667, 0.4324], ["C", 0.5, 0.5, 0.4324], ["C", 0.6667, 0.8333, 0.4324], ["C", 0.5, 1.0, 0.4324], ["C", 0.6667, 0.3333, 0.4324], ["C", 0.8333, 0.6667, 0.4324], ["C", 0.8333, 0.1667, 0.4324], ["Si", 1.0, 0.5, 0.3898], ["Si", 0.1667, 0.8333, 0.3898], ["Si", 0.0, 0.0, 0.3898], ["Si", 0.1667, 0.3333, 0.3898], ["Si", 0.3333, 0.6667, 0.3898], ["Si", 0.3333, 0.1667, 0.3898], ["Si", 0.5, 0.5, 0.3898], ["Si", 0.6667, 0.8333, 0.3898], ["Si", 0.5, 1.0, 0.3898], ["Si", 0.6667, 0.3333, 0.3898], ["Si", 0.8333, 0.6667, 0.3898], ["Si", 0.8333, 0.1667, 0.3898], ["C", 0.1667, 0.6667, 0.3757], ["C", 0.3333, 0.0, 0.3757], ["C", 0.1667, 0.1667, 0.3757], ["C", 0.3333, 0.5, 0.3757], ["C", 0.5, 0.8333, 0.3757], ["C", 0.5, 0.3333, 0.3757], ["C", 0.6667, 0.6667, 0.3757], ["C", 0.8333, 0.0, 0.3757], ["C", 0.6667, 0.1667, 0.3757], ["C", 0.8333, 0.5, 0.3757], ["C", 0.0, 0.8333, 0.3757], ["C", 0.0, 0.3333, 0.3757], ["H", 0.1667, 0.6667, 0.3516], ["H", 0.3333, 0.0, 0.3516], ["H", 0.1667, 0.1667, 0.3516], ["H", 0.3333, 0.5, 0.3516], ["H", 0.5, 0.8333, 0.3516], ["H", 0.5, 0.3333, 0.3516], ["H", 0.6667, 0.6667, 0.3516], ["H", 0.8333, 0.0, 0.3516], ["H", 0.6667, 0.1667, 0.3516], ["H", 0.8333, 0.5, 0.3516], ["H", 0.0, 0.8333, 0.3516], ["H", 0.0, 0.3333, 0.3516], ["Si", 0.9956, 0.4975, 0.9997], ["Si", 0.166, 0.8361, 0.9995], ["Si", 0.9994, 0.9994, 0.0007], ["Si", 0.1629, 0.3375, 0.9987], ["Si", 0.3321, 0.6675, 0.0018], ["Si", 0.3344, 0.1686, 0.9995], ["Si", 0.4963, 0.4992, 0.9991], ["Si", 0.6662, 0.8345, 0.9992], ["Si", 0.5011, 0.0036, 0.0002], ["Si", 0.6677, 0.339, 0.0012], ["Si", 0.8349, 0.6696, 0.0011], ["Si", 0.8355, 0.17, 0.9998], ["C", 0.1637, 0.6674, 0.0134], ["C", 0.3334, 0.0016, 0.0138], ["C", 0.1673, 0.1704, 0.0127], ["C", 0.3307, 0.5003, 0.0142], ["C", 0.4998, 0.8357, 0.014], ["C", 0.4984, 0.3338, 0.0143], ["C", 0.6654, 0.6672, 0.0134], ["C", 0.833, 0.0017, 0.0138], ["C", 0.6679, 0.1694, 0.0137], ["C", 0.8343, 0.5033, 0.0151], ["C", 0.0011, 0.8347, 0.0151], ["C", 0.999, 0.3346, 0.0146], ["Si", 0.1656, 0.6666, 0.0564], ["Si", 0.3333, 0.0003, 0.0565], ["Si", 0.1671, 0.1678, 0.056], ["Si", 0.3326, 0.4996, 0.0565], ["Si", 0.5002, 0.8339, 0.0566], ["Si", 0.4995, 0.3333, 0.0566], ["Si", 0.6663, 0.6666, 0.0562], ["Si", 0.8332, 0.0003, 0.0564], ["Si", 0.667, 0.1671, 0.0565], ["Si", 0.8337, 0.5007, 0.057], ["Si", 0.0003, 0.8334, 0.0569], ["Si", 1.0, 0.3335, 0.0567], ["C", 0.1667, 0.5, 0.0707], ["C", 0.3333, 0.8333, 0.0707], ["C", 0.1667, 1.0, 0.0707], ["C", 0.3333, 0.3333, 0.0707], ["C", 0.5, 0.6667, 0.0707], ["C", 0.5, 0.1667, 0.0707], ["C", 0.6667, 0.5, 0.0707], ["C", 0.8333, 0.8333, 0.0707], ["C", 0.6667, 1.0, 0.0707], ["C", 0.8333, 0.3333, 0.0707], ["C", 0.0, 0.6667, 0.0707], ["C", 0.0, 0.1667, 0.0707], ["Si", 0.1667, 0.5, 0.1133], ["Si", 0.3333, 0.8333, 0.1133], ["Si", 0.1667, 1.0, 0.1133], ["Si", 0.3333, 0.3333, 0.1133], ["Si", 0.5, 0.6667, 0.1133], ["Si", 0.5, 0.1667, 0.1133], ["Si", 0.6667, 0.5, 0.1133], ["Si", 0.8333, 0.8333, 0.1133], ["Si", 0.6667, 1.0, 0.1133], ["Si", 0.8333, 0.3333, 0.1133], ["Si", 0.0, 0.6667, 0.1133], ["Si", 0.0, 0.1667, 0.1133], ["C", 0.1667, 0.6667, 0.1274], ["C", 0.3333, 0.0, 0.1274], ["C", 0.1667, 0.1667, 0.1274], ["C", 0.3333, 0.5, 0.1274], ["C", 0.5, 0.8333, 0.1274], ["C", 0.5, 0.3333, 0.1274], ["C", 0.6667, 0.6667, 0.1274], ["C", 0.8333, 0.0, 0.1274], ["C", 0.6667, 0.1667, 0.1274], ["C", 0.8333, 0.5, 0.1274], ["C", 0.0, 0.8333, 0.1274], ["C", 0.0, 0.3333, 0.1274], ["Si", 0.1667, 0.6667, 0.1699], ["Si", 0.3333, 0.0, 0.1699], ["Si", 0.1667, 0.1667, 0.1699], ["Si", 0.3333, 0.5, 0.1699], ["Si", 0.5, 0.8333, 0.1699], ["Si", 0.5, 0.3333, 0.1699], ["Si", 0.6667, 0.6667, 0.1699], ["Si", 0.8333, 0.0, 0.1699], ["Si", 0.6667, 0.1667, 0.1699], ["Si", 0.8333, 0.5, 0.1699], ["Si", 0.0, 0.8333, 0.1699], ["Si", 0.0, 0.3333, 0.1699], ["C", 1.0, 0.5, 0.1839], ["C", 0.1667, 0.8333, 0.1839], ["C", 0.0, 0.0, 0.1839], ["C", 0.1667, 0.3333, 0.1839], ["C", 0.3333, 0.6667, 0.1839], ["C", 0.3333, 0.1667, 0.1839], ["C", 0.5, 0.5, 0.1839], ["C", 0.6667, 0.8333, 0.1839], ["C", 0.5, 1.0, 0.1839], ["C", 0.6667, 0.3333, 0.1839], ["C", 0.8333, 0.6667, 0.1839], ["C", 0.8333, 0.1667, 0.1839], ["Si", 1.0, 0.5, 0.2265], ["Si", 0.1667, 0.8333, 0.2265], ["Si", 0.0, 0.0, 0.2265], ["Si", 0.1667, 0.3333, 0.2265], ["Si", 0.3333, 0.6667, 0.2265], ["Si", 0.3333, 0.1667, 0.2265], ["Si", 0.5, 0.5, 0.2265], ["Si", 0.6667, 0.8333, 0.2265], ["Si", 0.5, 1.0, 0.2265], ["Si", 0.6667, 0.3333, 0.2265], ["Si", 0.8333, 0.6667, 0.2265], ["Si", 0.8333, 0.1667, 0.2265], ["C", 0.1667, 0.6667, 0.2407], ["C", 0.3333, 0.0, 0.2407], ["C", 0.1667, 0.1667, 0.2407], ["C", 0.3333, 0.5, 0.2407], ["C", 0.5, 0.8333, 0.2407], ["C", 0.5, 0.3333, 0.2407], ["C", 0.6667, 0.6667, 0.2407], ["C", 0.8333, 0.0, 0.2407], ["C", 0.6667, 0.1667, 0.2407], ["C", 0.8333, 0.5, 0.2407], ["C", 0.0, 0.8333, 0.2407], ["C", 0.0, 0.3333, 0.2407], ["H", 0.1667, 0.6667, 0.2648], ["H", 0.3333, 0.0, 0.2648], ["H", 0.1667, 0.1667, 0.2648], ["H", 0.3333, 0.5, 0.2648], ["H", 0.5, 0.8333, 0.2648], ["H", 0.5, 0.3333, 0.2648], ["H", 0.6667, 0.6667, 0.2648], ["H", 0.8333, 0.0, 0.2648], ["H", 0.6667, 0.1667, 0.2648], ["H", 0.8333, 0.5, 0.2648], ["H", 0.0, 0.8333, 0.2648], ["H", 0.0, 0.3333, 0.2648], ["O", 0.1182, 0.0965, 0.8577], ["Ta", 0.1374, 0.4256, 0.7454], ["Ta", 0.8844, 0.3615, 0.8331], ["O", 0.1187, 0.5298, 0.9118], ["Dy", 0.5016, 0.1775, 0.6827], ["Dy", 0.6552, 0.9683, 0.9284], ["O", 0.6627, 0.8423, 0.963], ["Dy", 0.2317, 0.4389, 0.8633], ["O", 0.1699, 0.85, 0.9624], ["O", 0.3699, 0.3356, 0.8731], ["O", 0.1852, 0.9725, 0.9132], ["Ta", 0.6557, 0.98, 0.683], ["O", 0.3884, 0.865, 0.9152], ["O", 0.4762, 0.175, 0.9084], ["O", 0.7111, 0.2403, 0.8539], ["O", 0.9954, 0.9981, 0.653], ["O", 0.8106, 0.9605, 0.8563], ["O", 0.4476, 0.7522, 0.7783], ["O", 0.3657, 0.2741, 0.7583], ["O", 0.6655, 0.3539, 0.654], ["Ta", 0.9596, 0.0967, 0.8784], ["O", 0.477, 0.4847, 0.9635], ["O", 0.808, 0.501, 0.8331], ["O", 0.7389, 0.0348, 0.7634], ["O", 0.3182, 0.0837, 0.7136], ["O", 0.5936, 0.6056, 0.7162], ["O", 0.8398, 0.0458, 0.7043], ["O", 0.7981, 0.2702, 0.798], ["O", 0.8441, 0.3746, 0.9142], ["Dy", 0.3718, 0.3547, 0.9252], ["O", 0.6033, 0.3688, 0.72], ["O", 0.5911, 0.6181, 0.7775], ["Dy", 0.7096, 0.2645, 0.7498], ["O", 0.6152, 0.912, 0.8192], ["O", 0.8521, 0.6756, 0.9639], ["O", 0.991, 0.4903, 0.6537], ["O", 0.6511, 0.4301, 0.7784], ["O", 0.2049, 0.0681, 0.7953], ["Ta", 0.6495, 0.839, 0.7806], ["O", 0.3269, 0.6665, 0.9647], ["Ta", 0.2839, 0.6804, 0.809], ["O", 0.1838, 0.8646, 0.653], ["O", 0.8283, 0.8679, 0.7546], ["O", 0.8491, 0.145, 0.9077], ["O", 0.5213, 0.8337, 0.7065], ["O", 0.9988, 0.9809, 0.9646], ["O", 0.8441, 0.1783, 0.9626], ["O", 0.9079, 0.6911, 0.7835], ["O", 0.5026, 0.0137, 0.9628], ["O", 0.1087, 0.5381, 0.8326], ["Dy", 0.5906, 0.3662, 0.8681], ["O", 0.0928, 0.2476, 0.7153], ["O", 0.8725, 0.6769, 0.6525], ["Ta", 0.9842, 0.3226, 0.9317], ["O", 0.3417, 0.4815, 0.7389], ["O", 0.9297, 0.6845, 0.7146], ["Ta", 0.004, 0.8582, 0.9328], ["O", 0.8125, 0.1523, 0.6524], ["Ta", 0.3024, 0.662, 0.9239], ["Dy", 0.7051, 0.5487, 0.6826], ["O", 0.1458, 0.3429, 0.9618], ["Dy", 0.9695, 0.3104, 0.6834], ["O", 0.0446, 0.2432, 0.7701], ["Dy", 0.549, 0.0788, 0.8167], ["Ta", 0.733, 0.5935, 0.8061], ["O", 0.5959, 0.8128, 0.8888], ["O", 0.7576, 0.7949, 0.8115], ["Ta", 0.9768, 0.8035, 0.7479], ["O", 0.5085, 0.5198, 0.6562], ["O", 0.34, 0.1621, 0.9619], ["Dy", 0.1542, 0.121, 0.684], ["O", 0.1703, 0.8568, 0.7543], ["O", 0.9786, 0.479, 0.963], ["O", 0.2655, 0.3563, 0.8194], ["O", 0.3218, 0.8612, 0.8176], ["O", 0.4818, 0.0958, 0.7697], ["O", 0.9271, 0.3466, 0.733], ["O", 0.0682, 0.0134, 0.7356], ["Ta", 0.6234, 0.7761, 0.8501], ["O", 0.9827, 0.2713, 0.8536], ["Ta", 0.9325, 0.0886, 0.7431], ["Ta", 0.5181, 0.4614, 0.7471], ["O", 0.1544, 0.3182, 0.6559], ["Ta", 0.3619, 0.0276, 0.9332], ["Ta", 0.3035, 0.0727, 0.7567], ["O", 0.6308, 0.5934, 0.8457], ["Ta", 0.268, 0.1929, 0.8293], ["O", 0.9393, 0.6776, 0.9136], ["O", 0.924, 0.9402, 0.9076], ["O", 0.6353, 0.472, 0.9125], ["O", 0.3113, 0.6734, 0.6549], ["O", 0.4529, 0.2059, 0.8325], ["O", 0.1663, 0.5376, 0.7077], ["Dy", 0.1075, 0.6837, 0.6802], ["O", 0.6791, 0.3633, 0.9651], ["O", 0.6603, 0.8439, 0.6539], ["O", 0.6584, 0.1404, 0.7062], ["O", 0.1155, 0.2812, 0.9058], ["Dy", 0.4044, 0.6076, 0.6917], ["O", 0.3791, 0.5595, 0.907], ["O", 0.3366, 0.1796, 0.653], ["Ta", 0.7959, 0.4998, 0.9341], ["O", 0.1646, 0.5643, 0.7744], ["O", 0.5172, 0.0089, 0.6545], ["O", 0.4055, 0.6602, 0.8399]]}, "structure_after_r2scan": {"lattice_angstrom": [[9.228, 5.328, 0.0], [-9.228, 5.328, 0.0], [0.0, 0.0, 44.461]], "sites_fractional": [["Si", 0.9965, 0.4983, 0.6167], ["Si", 0.1673, 0.8397, 0.6168], ["Si", 0.997, 0.9984, 0.6161], ["Si", 0.1658, 0.3299, 0.6185], ["Si", 0.3276, 0.6666, 0.6179], ["Si", 0.3332, 0.169, 0.6161], ["Si", 0.5014, 0.5029, 0.6181], ["Si", 0.6662, 0.8326, 0.6156], ["Si", 0.5008, 0.9989, 0.6163], ["Si", 0.6664, 0.3364, 0.6165], ["Si", 0.8401, 0.6714, 0.6158], ["Si", 0.8275, 0.161, 0.6158], ["C", 0.1632, 0.6676, 0.6031], ["C", 0.336, 0.0026, 0.6027], ["C", 0.1659, 0.1666, 0.6025], ["C", 0.3321, 0.5003, 0.6043], ["C", 0.4971, 0.8311, 0.6027], ["C", 0.4998, 0.3362, 0.6028], ["C", 0.6681, 0.667, 0.6029], ["C", 0.831, 0.9985, 0.6015], ["C", 0.6648, 0.1678, 0.6024], ["C", 0.833, 0.4999, 0.6021], ["C", 0.0022, 0.8365, 0.6013], ["C", 0.9985, 0.3311, 0.6038], ["Si", 0.1658, 0.6668, 0.5603], ["Si", 0.3338, 0.0004, 0.56], ["Si", 0.1666, 0.1668, 0.56], ["Si", 0.3331, 0.4998, 0.5608], ["Si", 0.4991, 0.8326, 0.56], ["Si", 0.4999, 0.3341, 0.5601], ["Si", 0.6668, 0.6665, 0.5601], ["Si", 0.833, 0.9995, 0.5595], ["Si", 0.6661, 0.1669, 0.5598], ["Si", 0.8333, 0.4998, 0.5598], ["Si", 0.0006, 0.8339, 0.5596], ["Si", 0.9999, 0.3328, 0.5604], ["C", 0.1667, 0.5, 0.5457], ["C", 0.3333, 0.8333, 0.5457], ["C", 0.1667, 1.0, 0.5457], ["C", 0.3333, 0.3333, 0.5457], ["C", 0.5, 0.6667, 0.5457], ["C", 0.5, 0.1667, 0.5457], ["C", 0.6667, 0.5, 0.5457], ["C", 0.8333, 0.8333, 0.5457], ["C", 0.6667, 1.0, 0.5457], ["C", 0.8333, 0.3333, 0.5457], ["C", 0.0, 0.6667, 0.5457], ["C", 0.0, 0.1667, 0.5457], ["Si", 0.1667, 0.5, 0.5031], ["Si", 0.3333, 0.8333, 0.5031], ["Si", 0.1667, 1.0, 0.5031], ["Si", 0.3333, 0.3333, 0.5031], ["Si", 0.5, 0.6667, 0.5031], ["Si", 0.5, 0.1667, 0.5031], ["Si", 0.6667, 0.5, 0.5031], ["Si", 0.8333, 0.8333, 0.5031], ["Si", 0.6667, 1.0, 0.5031], ["Si", 0.8333, 0.3333, 0.5031], ["Si", 0.0, 0.6667, 0.5031], ["Si", 0.0, 0.1667, 0.5031], ["C", 0.1667, 0.6667, 0.4889], ["C", 0.3333, 0.0, 0.4889], ["C", 0.1667, 0.1667, 0.4889], ["C", 0.3333, 0.5, 0.4889], ["C", 0.5, 0.8333, 0.4889], ["C", 0.5, 0.3333, 0.4889], ["C", 0.6667, 0.6667, 0.4889], ["C", 0.8333, 0.0, 0.4889], ["C", 0.6667, 0.1667, 0.4889], ["C", 0.8333, 0.5, 0.4889], ["C", 0.0, 0.8333, 0.4889], ["C", 0.0, 0.3333, 0.4889], ["Si", 0.1667, 0.6667, 0.4465], ["Si", 0.3333, 0.0, 0.4465], ["Si", 0.1667, 0.1667, 0.4465], ["Si", 0.3333, 0.5, 0.4465], ["Si", 0.5, 0.8333, 0.4465], ["Si", 0.5, 0.3333, 0.4465], ["Si", 0.6667, 0.6667, 0.4465], ["Si", 0.8333, 0.0, 0.4465], ["Si", 0.6667, 0.1667, 0.4465], ["Si", 0.8333, 0.5, 0.4465], ["Si", 0.0, 0.8333, 0.4465], ["Si", 0.0, 0.3333, 0.4465], ["C", 1.0, 0.5, 0.4324], ["C", 0.1667, 0.8333, 0.4324], ["C", 0.0, 0.0, 0.4324], ["C", 0.1667, 0.3333, 0.4324], ["C", 0.3333, 0.6667, 0.4324], ["C", 0.3333, 0.1667, 0.4324], ["C", 0.5, 0.5, 0.4324], ["C", 0.6667, 0.8333, 0.4324], ["C", 0.5, 1.0, 0.4324], ["C", 0.6667, 0.3333, 0.4324], ["C", 0.8333, 0.6667, 0.4324], ["C", 0.8333, 0.1667, 0.4324], ["Si", 1.0, 0.5, 0.3898], ["Si", 0.1667, 0.8333, 0.3898], ["Si", 0.0, 0.0, 0.3898], ["Si", 0.1667, 0.3333, 0.3898], ["Si", 0.3333, 0.6667, 0.3898], ["Si", 0.3333, 0.1667, 0.3898], ["Si", 0.5, 0.5, 0.3898], ["Si", 0.6667, 0.8333, 0.3898], ["Si", 0.5, 1.0, 0.3898], ["Si", 0.6667, 0.3333, 0.3898], ["Si", 0.8333, 0.6667, 0.3898], ["Si", 0.8333, 0.1667, 0.3898], ["C", 0.1667, 0.6667, 0.3757], ["C", 0.3333, 0.0, 0.3757], ["C", 0.1667, 0.1667, 0.3757], ["C", 0.3333, 0.5, 0.3757], ["C", 0.5, 0.8333, 0.3757], ["C", 0.5, 0.3333, 0.3757], ["C", 0.6667, 0.6667, 0.3757], ["C", 0.8333, 0.0, 0.3757], ["C", 0.6667, 0.1667, 0.3757], ["C", 0.8333, 0.5, 0.3757], ["C", 0.0, 0.8333, 0.3757], ["C", 0.0, 0.3333, 0.3757], ["H", 0.1667, 0.6667, 0.3516], ["H", 0.3333, 0.0, 0.3516], ["H", 0.1667, 0.1667, 0.3516], ["H", 0.3333, 0.5, 0.3516], ["H", 0.5, 0.8333, 0.3516], ["H", 0.5, 0.3333, 0.3516], ["H", 0.6667, 0.6667, 0.3516], ["H", 0.8333, 0.0, 0.3516], ["H", 0.6667, 0.1667, 0.3516], ["H", 0.8333, 0.5, 0.3516], ["H", 0.0, 0.8333, 0.3516], ["H", 0.0, 0.3333, 0.3516], ["Si", 0.9969, 0.4954, 0.999], ["Si", 0.1676, 0.8341, 1.0], ["Si", 0.9998, 0.9966, 0.0006], ["Si", 0.163, 0.3336, 0.9988], ["Si", 0.3348, 0.6644, 0.9995], ["Si", 0.3351, 0.1652, 0.9996], ["Si", 0.4982, 0.4967, 0.9989], ["Si", 0.6673, 0.8325, 0.9989], ["Si", 0.5017, 0.0009, 0.0008], ["Si", 0.6683, 0.3362, 0.0005], ["Si", 0.8357, 0.6666, 0.0009], ["Si", 0.8357, 0.1674, 0.9998], ["C", 0.1664, 0.6648, 0.0122], ["C", 0.3342, 0.9993, 0.0141], ["C", 0.1678, 0.1675, 0.0125], ["C", 0.3319, 0.4981, 0.0135], ["C", 0.5, 0.8325, 0.0135], ["C", 0.4996, 0.3315, 0.014], ["C", 0.6667, 0.6654, 0.0131], ["C", 0.8338, 0.9997, 0.0136], ["C", 0.6686, 0.1676, 0.0136], ["C", 0.8351, 0.5005, 0.0146], ["C", 0.0016, 0.8322, 0.015], ["C", 0.9994, 0.3328, 0.0143], ["Si", 0.1663, 0.666, 0.056], ["Si", 0.3334, 0.9999, 0.0567], ["Si", 0.1671, 0.1673, 0.056], ["Si", 0.3328, 0.4994, 0.0562], ["Si", 0.4999, 0.8328, 0.0563], ["Si", 0.4997, 0.3329, 0.0564], ["Si", 0.6665, 0.6664, 0.0561], ["Si", 0.8333, 0.9999, 0.0563], ["Si", 0.6672, 0.1669, 0.0565], ["Si", 0.8338, 0.5001, 0.0568], ["Si", 0.0002, 0.8329, 0.0569], ["Si", 0.9998, 0.3332, 0.0566], ["C", 0.1667, 0.5, 0.0707], ["C", 0.3333, 0.8333, 0.0707], ["C", 0.1667, 1.0, 0.0707], ["C", 0.3333, 0.3333, 0.0707], ["C", 0.5, 0.6667, 0.0707], ["C", 0.5, 0.1667, 0.0707], ["C", 0.6667, 0.5, 0.0707], ["C", 0.8333, 0.8333, 0.0707], ["C", 0.6667, 1.0, 0.0707], ["C", 0.8333, 0.3333, 0.0707], ["C", 0.0, 0.6667, 0.0707], ["C", 0.0, 0.1667, 0.0707], ["Si", 0.1667, 0.5, 0.1133], ["Si", 0.3333, 0.8333, 0.1133], ["Si", 0.1667, 1.0, 0.1133], ["Si", 0.3333, 0.3333, 0.1133], ["Si", 0.5, 0.6667, 0.1133], ["Si", 0.5, 0.1667, 0.1133], ["Si", 0.6667, 0.5, 0.1133], ["Si", 0.8333, 0.8333, 0.1133], ["Si", 0.6667, 1.0, 0.1133], ["Si", 0.8333, 0.3333, 0.1133], ["Si", 0.0, 0.6667, 0.1133], ["Si", 0.0, 0.1667, 0.1133], ["C", 0.1667, 0.6667, 0.1274], ["C", 0.3333, 0.0, 0.1274], ["C", 0.1667, 0.1667, 0.1274], ["C", 0.3333, 0.5, 0.1274], ["C", 0.5, 0.8333, 0.1274], ["C", 0.5, 0.3333, 0.1274], ["C", 0.6667, 0.6667, 0.1274], ["C", 0.8333, 0.0, 0.1274], ["C", 0.6667, 0.1667, 0.1274], ["C", 0.8333, 0.5, 0.1274], ["C", 0.0, 0.8333, 0.1274], ["C", 0.0, 0.3333, 0.1274], ["Si", 0.1667, 0.6667, 0.1699], ["Si", 0.3333, 0.0, 0.1699], ["Si", 0.1667, 0.1667, 0.1699], ["Si", 0.3333, 0.5, 0.1699], ["Si", 0.5, 0.8333, 0.1699], ["Si", 0.5, 0.3333, 0.1699], ["Si", 0.6667, 0.6667, 0.1699], ["Si", 0.8333, 0.0, 0.1699], ["Si", 0.6667, 0.1667, 0.1699], ["Si", 0.8333, 0.5, 0.1699], ["Si", 0.0, 0.8333, 0.1699], ["Si", 0.0, 0.3333, 0.1699], ["C", 1.0, 0.5, 0.1839], ["C", 0.1667, 0.8333, 0.1839], ["C", 0.0, 0.0, 0.1839], ["C", 0.1667, 0.3333, 0.1839], ["C", 0.3333, 0.6667, 0.1839], ["C", 0.3333, 0.1667, 0.1839], ["C", 0.5, 0.5, 0.1839], ["C", 0.6667, 0.8333, 0.1839], ["C", 0.5, 1.0, 0.1839], ["C", 0.6667, 0.3333, 0.1839], ["C", 0.8333, 0.6667, 0.1839], ["C", 0.8333, 0.1667, 0.1839], ["Si", 1.0, 0.5, 0.2265], ["Si", 0.1667, 0.8333, 0.2265], ["Si", 0.0, 0.0, 0.2265], ["Si", 0.1667, 0.3333, 0.2265], ["Si", 0.3333, 0.6667, 0.2265], ["Si", 0.3333, 0.1667, 0.2265], ["Si", 0.5, 0.5, 0.2265], ["Si", 0.6667, 0.8333, 0.2265], ["Si", 0.5, 1.0, 0.2265], ["Si", 0.6667, 0.3333, 0.2265], ["Si", 0.8333, 0.6667, 0.2265], ["Si", 0.8333, 0.1667, 0.2265], ["C", 0.1667, 0.6667, 0.2407], ["C", 0.3333, 0.0, 0.2407], ["C", 0.1667, 0.1667, 0.2407], ["C", 0.3333, 0.5, 0.2407], ["C", 0.5, 0.8333, 0.2407], ["C", 0.5, 0.3333, 0.2407], ["C", 0.6667, 0.6667, 0.2407], ["C", 0.8333, 0.0, 0.2407], ["C", 0.6667, 0.1667, 0.2407], ["C", 0.8333, 0.5, 0.2407], ["C", 0.0, 0.8333, 0.2407], ["C", 0.0, 0.3333, 0.2407], ["H", 0.1667, 0.6667, 0.2648], ["H", 0.3333, 0.0, 0.2648], ["H", 0.1667, 0.1667, 0.2648], ["H", 0.3333, 0.5, 0.2648], ["H", 0.5, 0.8333, 0.2648], ["H", 0.5, 0.3333, 0.2648], ["H", 0.6667, 0.6667, 0.2648], ["H", 0.8333, 0.0, 0.2648], ["H", 0.6667, 0.1667, 0.2648], ["H", 0.8333, 0.5, 0.2648], ["H", 0.0, 0.8333, 0.2648], ["H", 0.0, 0.3333, 0.2648], ["O", 0.0951, 0.0635, 0.8562], ["Ta", 0.1306, 0.3984, 0.7444], ["Ta", 0.8778, 0.3343, 0.8331], ["O", 0.1541, 0.5303, 0.9094], ["Dy", 0.5001, 0.1659, 0.6828], ["Dy", 0.6495, 0.9688, 0.9302], ["O", 0.6649, 0.839, 0.9625], ["Dy", 0.2248, 0.4076, 0.8645], ["O", 0.1727, 0.8495, 0.9626], ["O", 0.3579, 0.2918, 0.8709], ["O", 0.1837, 0.9642, 0.9128], ["Ta", 0.6487, 0.9632, 0.6826], ["O", 0.3896, 0.859, 0.9161], ["O", 0.4759, 0.1613, 0.9092], ["O", 0.7027, 0.2087, 0.8536], ["O", 0.9919, 0.9967, 0.6522], ["O", 0.7818, 0.9228, 0.8623], ["O", 0.4425, 0.7289, 0.7792], ["O", 0.3637, 0.2503, 0.757], ["O", 0.6633, 0.3434, 0.6539], ["Ta", 0.9484, 0.0723, 0.8798], ["O", 0.4858, 0.4834, 0.9631], ["O", 0.7973, 0.4722, 0.834], ["O", 0.7308, 0.0048, 0.7645], ["O", 0.3145, 0.0573, 0.7136], ["O", 0.5889, 0.5861, 0.7162], ["O", 0.826, 0.0137, 0.7052], ["O", 0.7924, 0.2477, 0.7976], ["O", 0.8663, 0.3766, 0.9119], ["Dy", 0.4078, 0.3412, 0.9263], ["O", 0.6006, 0.3506, 0.7202], ["O", 0.5889, 0.5973, 0.7778], ["Dy", 0.7072, 0.2476, 0.7495], ["O", 0.6029, 0.8793, 0.8218], ["O", 0.8557, 0.6693, 0.9635], ["O", 0.9925, 0.4919, 0.6545], ["O", 0.6438, 0.4076, 0.7789], ["O", 0.2085, 0.0462, 0.7954], ["Ta", 0.6437, 0.8131, 0.7826], ["O", 0.3393, 0.6591, 0.9619], ["Ta", 0.2741, 0.6513, 0.8093], ["O", 0.1751, 0.8537, 0.6535], ["O", 0.8272, 0.8433, 0.757], ["O", 0.843, 0.1321, 0.908], ["O", 0.5082, 0.8123, 0.7042], ["O", 0.9995, 0.9771, 0.9643], ["O", 0.842, 0.1734, 0.9622], ["O", 0.9018, 0.6648, 0.7849], ["O", 0.5031, 0.0082, 0.9634], ["O", 0.0964, 0.5076, 0.8318], ["Dy", 0.5877, 0.3345, 0.8673], ["O", 0.081, 0.2205, 0.7143], ["O", 0.8587, 0.6759, 0.6519], ["Ta", 0.989, 0.3104, 0.9319], ["O", 0.3355, 0.453, 0.7374], ["O", 0.9278, 0.6622, 0.7149], ["Ta", 0.0062, 0.8485, 0.9342], ["O", 0.8095, 0.1437, 0.6527], ["Ta", 0.3431, 0.6525, 0.9201], ["Dy", 0.7077, 0.5365, 0.6824], ["O", 0.1405, 0.3342, 0.9618], ["Dy", 0.9723, 0.3024, 0.6822], ["O", 0.0329, 0.2164, 0.7687], ["Dy", 0.5429, 0.051, 0.8162], ["Ta", 0.7271, 0.5697, 0.807], ["O", 0.5466, 0.774, 0.8919], ["O", 0.7479, 0.7682, 0.8142], ["Ta", 0.9741, 0.7774, 0.7487], ["O", 0.5117, 0.5124, 0.6556], ["O", 0.3418, 0.1545, 0.962], ["Dy", 0.1506, 0.0985, 0.6839], ["O", 0.1679, 0.832, 0.754], ["O", 0.9789, 0.4753, 0.9618], ["O", 0.2546, 0.324, 0.8195], ["O", 0.3123, 0.8323, 0.8172], ["O", 0.4821, 0.0727, 0.7692], ["O", 0.9258, 0.3371, 0.7317], ["O", 0.0603, 0.9845, 0.7347], ["Ta", 0.6057, 0.7438, 0.8529], ["O", 0.9721, 0.2391, 0.8524], ["Ta", 0.9227, 0.0559, 0.7428], ["Ta", 0.5144, 0.4413, 0.747], ["O", 0.1597, 0.3175, 0.6558], ["Ta", 0.3562, 0.0087, 0.9335], ["Ta", 0.3028, 0.0498, 0.7571], ["O", 0.618, 0.5655, 0.8474], ["Ta", 0.2627, 0.1667, 0.8315], ["O", 0.9459, 0.6708, 0.9133], ["O", 0.9201, 0.9238, 0.9088], ["O", 0.6477, 0.4562, 0.9107], ["O", 0.3105, 0.6654, 0.6547], ["O", 0.4494, 0.1762, 0.8319], ["O", 0.167, 0.5155, 0.7069], ["Dy", 0.1248, 0.6788, 0.6819], ["O", 0.6806, 0.3563, 0.964], ["O", 0.6599, 0.8379, 0.6527], ["O", 0.6543, 0.1232, 0.7064], ["O", 0.1037, 0.2554, 0.9049], ["Dy", 0.399, 0.5834, 0.6902], ["O", 0.3844, 0.5129, 0.9049], ["O", 0.3356, 0.172, 0.6532], ["Ta", 0.8108, 0.4932, 0.9337], ["O", 0.1641, 0.5375, 0.7738], ["O", 0.5141, 1.0, 0.6542], ["O", 0.3923, 0.6269, 0.8404]]}, "definitions": "The barrier for holes is the channel's valence edge less the insulator's, and that for electrons is the insulator's conduction edge less the channel's. By our own rule, the glass's valence edge passes over one filled level for every 20 anions, which in oxides usually puts it 0.2 to 0.7 eV under the highest, and with nitrogen can put it further. Its conduction edge passes over up to as many empty levels that are spread over fewer than ten atoms.", "run_times": ["r²SCAN and HSE06 on the channel's crystal in our DFT code (8 atoms): 8 s on 16 vCPUs (Intel Xeon).", "melt, quench and vibrations of the glass with PET-MAD, 6 runs (93 atoms): 1,343 to 2,155 s each on 4 vCPUs (AMD EPYC).", "r²SCAN relaxation of the glass in our DFT code, 6 runs (93 atoms): 147 to 464 s each on 16 vCPUs (AMD EPYC, Intel Xeon).", "levels of the glass in our DFT code, once with HSE06 and twice with dielectric-dependent PBE0, 6 runs (93 atoms): 203 to 456 s each on 16 vCPUs (AMD EPYC, Intel Xeon).", "melt and quench of the insulator on the channel with PET-MAD, 10 runs (273 atoms): 717 to 4,980 s each on 16 vCPUs (AMD EPYC, Intel Xeon).", "r²SCAN relaxation of the stack in our DFT code, 10 runs (369 atoms): 202 to 320 s each on 16 vCPUs (AMD EPYC)."]}